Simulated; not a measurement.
{"formula": "Sr2Pt4BiSb3", "space_group": "P-4m2", "property": "Mössbauer parameters", "of": {"nucleus": "121Sb"}, "method": {"name": "r²SCAN", "program": "dft", "known_error": "In our tests its isomer shifts missed 16 measured ones by 0.5 mm/s on average, and its quadrupole couplings missed 83 measured ones of various elements, three of them Sb's, by 10% in the median."}, "notes": ["The parameters are for atoms at rest. Velocities are for the γ ray of 37.13 keV. The coupling is eQVzz, for the ground level's tabulated quadrupole moment Q of −543 mb (Stone, IAEA, INDC(NDS)-0833, 2021). A site's number counts its element's sites in the structure's order.", "The isomer shift is against InSb, from the density at the nucleus by a straight line that is fitted to the measured shifts of 16 sites. In our tests that line put InSb itself at +0.47 mm/s, and not at zero. How well it ranks similar crystals hasn't been tested.", "Spin–orbit coupling is left out, which can move the gradients at and beside Pt, Bi and Sb. In our tests it moved some heavy elements' by next to nothing, and Bi's in Bi₂Se₃ by over half."], "caution": "Some of these results are doubtful; see the notes after them.", "values": {"sites": {"Sb1": {"isomer_shift_mm_per_s": -0.4, "quadrupole_coupling_mm_per_s": 4.12, "Vzz_1e21_V_per_m2": -9.4, "asymmetry": 0, "Vzz_axis": "along c"}, "Sb2": {"isomer_shift_mm_per_s": 1.62, "quadrupole_coupling_mm_per_s": -0.49, "Vzz_1e21_V_per_m2": 1.12, "asymmetry": 0.08, "Vzz_axis": "at right angles to c"}}, "mean_isomer_shift_mm_per_s": 0.95}, "structure": {"cell": {"a": 4.733, "c": 10.673}, "sites": [["Sr", "2g", 0, 0.5, 0.2364], ["Pt", "1a", 0, 0, 0], ["Pt", "1b", 0.5, 0.5, 0], ["Pt", "2g", 0, 0.5, 0.6331], ["Bi", "1c", 0.5, 0.5, 0.5], ["Sb", "1d", 0, 0, 0.5], ["Sb", "2g", 0, 0.5, 0.8775]], "relaxed_in": "r²SCAN", "starting_structure": "a calculated one from the Alexandria database"}, "ground_state": {"method": "r²SCAN", "program": "dft", "energy_above_hull_meV_per_atom": 12, "magnetic_order": "none"}, "notes_on_the_results": {"notes": ["At Sb2, a coarser mesh of k-points changes the quadrupole coupling by 0.03 mm/s.", "By Löwdin's projections, Sb1's valence shell holds 1.65 s and 3.39 p electrons, of which the p orbital along the axis of Vzz holds 1.23 electrons, and the two across it 1.08 each on average; Sb2's valence shell holds 1.53 s and 3.46 p electrons, of which the p orbital along the axis of Vzz holds 1.16 electrons, and the two across it 1.15 each on average. These counts move charge from anions to cations, so they compare only between sites with like neighbours, and to about 0.03 electron. In our tests an imbalance of under 0.2 electron followed the gradient poorly. In a few test crystals an s electron was worth about −19 mm/s of shift, and a p electron +1."]}, "run_times": {"this_property": ["r²SCAN single point with electric field gradients (10 atoms, 1,620 k-points): 34 s on 16 vCPUs (AMD EPYC).", "r²SCAN single point with electric field gradients (10 atoms, 768 k-points): 63 s on 4 vCPUs (AMD EPYC).", "r²SCAN single point (10 atoms, 384 k-points): 52 s on 4 vCPUs (AMD EPYC).", "Together these used 17 vCPU-minutes."]}}